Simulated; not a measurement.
{"title": "Selective deposition: binding and first reactions of AcOH [acetic acid] on amorphous Si₃N₄ with 4.3 NH₂ and 4.3 NH per nm²", "notation": "A star marks what is bound to the surface. OAc is acetato.", "series": [{"series": "Selective deposition: AcOH [acetic acid] on each surface", "what_changes": "the surface"}, {"series": "Selective deposition: each inhibitor on amorphous Si₃N₄ with 4.3 NH₂ and 4.3 NH per nm²", "what_changes": "the inhibitor"}], "method": {"slab": "The slab was cut from a glass that learned NEP potentials quenched from the melt, and that r²SCAN+rVV10 relaxed to zero stress. Its lower part is held, and the cut bonds there are capped with H. The learned PET-MAD-S 1.6 annealed both the glass and the slab's top, and r²SCAN+rVV10 then chose among several forms. For this record DFT relaxed all but the 39 held atoms of the slab's 105 (Si₃₁N₄₆H₂₈), in a periodic cell of 10.73 by 10.87 Å at 87° (1.16 nm²) that is 27.5 Å high.", "dft": "Plane-wave PAW DFT, with a cutoff of 540 eV (around which the plane waves fade out), the Γ point alone, Gaussian smearing of 0.01 eV and a dipole correction. Each gas is one molecule in a box, at the same cutoff. Structures were converged on r²SCAN+rVV10's own forces, to 0.03 eV/Å unless a doubt says otherwise, by our optimiser, in which a learned potential only chooses the next point. Each energy is then a single point with a search for lower electronic states, magnetic ones included. The values in HSE06-D3(BJ), optB88-vdW, rev-vdW-DF2 and ωB97M-V are such single points on r²SCAN+rVV10's structures, and not those methods' own minima or saddles.", "search_for_poses": "Poses of the whole molecule were proposed by the learned potential PET-MAD-S 1.6.0 and another learned potential, from 240 starts and by brief heating. DFT relaxed 7 of the lowest. The bound state is the lowest that stayed whole, of those and of the reactions' own starts, and a lower one may exist.", "search_for_reactions": "The sorts of reaction were chosen by rule, from the molecule's groups and the face's sites. Each was searched with the potential PET-MAD (PET-MAD-S 1.6, learned from r²SCAN without spin), with D3(BJ) added, from many docked starts at a few sites of each kind and from the lowest poses, by climbing from half-made bonds and by driving them. A second search with a learned potential proposed further paths. DFT followed the likeliest paths of the likeliest sorts, going by their tops and by how firmly their products are held. A product is its own path's, and a lower one may lie at another site. A saddle has a negative curvature in DFT, and was followed down on both sides. No barrier was searched for between the gas, the bound state and a path's own start. A lower path, or another reaction altogether, may exist.", "warnings": "The optimiser's points go through the program's interface for dynamics, which can warn of a trajectory's energy whenever the search jumps to an unrelated structure. A real change of electronic state at a given structure shows against its single point, and is then listed as a doubt.", "states": "All of these are r²SCAN+rVV10's, unless a key names another method. An atom's number is its place in the cell, and a bonded neighbour is any atom within about 1.3 times the sum of the covalent radii, which at a saddle can be a mere contact. Energies count from the surface before the step, with any arriving gas far away. An imaginary wavenumber is from DFT's curvature along a direction that the optimiser's model gave, so its size is a lower limit. A slab's gap and edges are those of the whole thin slab at its k-points, surface states and underside included, so they aren't the material's own. Where a molecule has no bound empty level, its LUMO is a state of its box. The dipole is the whole cell's, and is positive where its positive end is on top. Positions are those of the molecule and the atoms that hold it, with the vacuum along +z."}, "known_errors": ["This method's transition states missed our check against measurements: r²SCAN+rVV10 put 18 of 19, mostly of small molecules on silicon and metals, lower against the gas than experiments do, and was off by 0.38 eV on average (76% of their mean size, or 3.7 decades in a rate at 250 °C), and rev-vdW-DF2 by 0.30 eV (59%). A second check judged r²SCAN+rVV10's mean errors by pass marks that we fixed beforehand. Its measurements are mostly of small molecules, and its desorptions mostly of weakly bound ones, near 200 K. The 55 free-energy barriers to desorption from metals were 22% off, mostly too high, which passes, but is no better than guessing one value for all (rev-vdW-DF2 was 30% off, mostly too low, and misses). Without Au and Ag r²SCAN+rVV10's error is 32%, which would miss. The 31 on bare oxides and graphite were 18% off, which passes (rev-vdW-DF2 was 29% off, and misses). The 20 prefactors of desorption were 1.5 decades off, mostly too high, which only just passes, but is no better than guessing one value for all. The 16 free-energy barriers to a first reaction on metals were 26% off, mostly too low, which misses (rev-vdW-DF2 was 26% off, mostly too low, and misses). The 14 free-energy barriers to a layer's decomposition on metals were 51% off, mostly too high, which misses, and is no better than guessing one value for all (rev-vdW-DF2 was 50% off, and misses). The worst was four times too high, in a perfect layer that left its fragments no free site, and 3 more layers gave no value. The 10 chances that a precursor reacts at a collision were 4.2 decades off, too high in 8, which misses, and is no better than guessing one value for all (rev-vdW-DF2 was 4.0 decades off, too high in 8, and misses). About half of those references are our estimates from the dose that saturates a face, whereas the calculation is for its best site. The 12 chances that H₂ or CH₄ reacts at a collision with a metal were 1.6 decades off, too high in 12, which passes (rev-vdW-DF2 was 1.0 decades off, too high in 10, and passes). The 43 full layers' densities were 27% off, which misses. On metals the outcome was right for 42 of 43 molecules that react on heating, and 18 of 27 that leave whole, which misses. Another 5 of its slowest cases hadn't ended. No rate was checked for a precursor of Mo, Ru or Hf, on a native oxide, or for any precursor on a layer.", "In r²SCAN+rVV10, 39 bound states moved by 0.02 eV on average (1% of the binding), and by 0.2 eV at most. The tops of 34 fastest reactions moved by 0.11 eV (11% of the barrier): four were lower by 0.1 to 0.5 eV, and three were higher, the worst by 0.8 and 1.2 eV. Once a slower reaction's top fell by 0.5 eV, which made it the fastest. Both searches share their potentials and their rules for sites, so they can miss the same path.", "Outside the rates, energies are electronic ones, extrapolated to no smearing, with no zero-point, thermal or entropy terms and no spin–orbit coupling. They hold for this slab and coverage, and the slab's size wasn't varied for this case.", "The face is one ideal slab, without steps, defects or impurities other than any that its description names, and it carries one such molecule in each cell.", "These are calculated steps on ideal slabs, and no forecast of whether or where a film grows, even where the methods agree. A rule that we built on such steps called 22 of 50 published cases of selective deposition rightly (44%), where always saying “no selectivity” gets 25.", "The Si₃N₄ slab isn't in its lowest form. The values here count from the slab as it was prepared, unless they say otherwise."], "doubts": ["This is one patch of 1.2 nm² of one glass, whose sites differ from each other and from other patches'. Its top has tetrahedra that share an edge, which may be unusually reactive."], "binding": {"value": {"quantity": "adsorption energy, which is negative where it binds. With its sign turned it's the barrier to desorption, if none lies in the way of adsorption", "eV": {"r²SCAN+rVV10": -1.02, "HSE06-D3(BJ)": -1.05, "optB88-vdW": -1.04, "rev-vdW-DF2": -0.93, "ωB97M-V": -0.95}, "agreement": "The slab's 5 methods with dispersion agree on the sign, and span 0.12 eV, or 12% of r²SCAN+rVV10's value."}, "relaxed_poses_above_the_lowest_in_r²SCAN+rVV10_eV": "0.00, 0.04, 0.06, 0.06, 0.07, 0.08, 0.44. These are the relaxations' own energies, before any search for a lower magnetic state.", "held_by": "1 hydrogen bond between its H and the face's N and 2 hydrogen bonds between its O and the face's H", "shortest_distances_Å": {"its H to the face's N": 1.56, "its O to the face's H": 1.89}, "its_most_stretched_bond": "O–H, by 8%", "states": {"the surface alone": {"bonded_neighbours_Å": {"N97": "H98 1.01, H99 1.01, Si63 1.72", "H102": "N100 1.01"}, "bader_charges_e": {"N97": -1.57, "H102": 0.38}, "gap_eV": {"r²SCAN+rVV10": 3.77, "HSE06-D3(BJ)": 4.4}, "band_edges_from_the_vacuum_eV": {"r²SCAN+rVV10": {"highest_filled": -4.53, "lowest_empty": -0.76}, "HSE06-D3(BJ)": {"highest_filled": -5.15, "lowest_empty": -0.75}}, "dipole_e_Å": 0.48}, "the free molecule": {"bonded_neighbours_Å": {"O108": "C107 1.20", "H113": "O109 0.97"}, "bader_charges_e": {"O108": -1.23, "H113": 0.59}, "homo_lumo_gap_eV": {"r²SCAN+rVV10": 6.05, "HSE06-D3(BJ)": 7.23}}, "the bound molecule": {"bonded_neighbours_Å": {"N97": "H98 1.02, H99 1.02, Si63 1.78", "H102": "N100 1.02", "O108": "C107 1.22", "H113": "O109 1.05"}, "bader_charges_e": {"N97": -1.51, "H102": 0.45, "O108": -1.25, "H113": 0.62, "sum over the atoms from the gas": -0.1}, "gap_eV": {"r²SCAN+rVV10": 3.94, "HSE06-D3(BJ)": 4.64}, "dipole_e_Å": 0.24}}, "vibrations": {"method": "r²SCAN+rVV10, harmonic, with imaginary wavenumbers written as negative", "moving_atoms": "C2H7NO2", "zero_point_energy_less_the_reactants_eV": 0.05, "wavenumbers_per_cm": [3536, 3447, 3274, 3149, 3086, 3013, 2287, 1742, 1545, 1502, 1470, 1458, 1386, 1313, 1244, 1209, 1062, 1018, 920, 901, 814, 768, 640, 600, 590, 499, 447, 348, 187, 167, 155, 127, 97, 95, 80, 74]}, "positions_Å": "Si63 1.44 4.24 12.34; N97 1.51 4.98 13.95; H98 1.16 5.93 13.94; H99 0.97 4.44 14.63; N100 7.14 7.75 14.08; H102 6.72 6.95 14.55; C106 3.91 6.87 15.39; C107 4.65 5.58 15.18; O108 5.85 5.47 15.36; O109 3.93 4.55 14.78; H110 3.45 7.18 14.44; H111 4.58 7.65 15.73; H112 3.10 6.73 16.11; H113 2.96 4.81 14.50"}, "reactions": [{"sort": "condensation of its O–H with the face's N–H group", "equation": "NH₂* + AcOH → OAc* + NH₃", "reacting_bonds": {"where_the_path's_search_began": "in place of an NH₂ bonded to one Si, with the acid's other oxygen binding", "bonds_to_form": ["H113–N100", "Si64–O108"], "bonds_to_break": ["O109–H113"], "bonds_free_to_break_or_stay": ["Si64–N100"]}, "outcome": "Two saddles were found on the path.", "doubts": ["Some of these results are doubtful; see the notes after them."], "values": [{"quantity": "barrier, from the bound molecule to the highest saddle", "eV": {"r²SCAN+rVV10": 0.77, "HSE06-D3(BJ)": 0.86, "optB88-vdW": 0.78, "rev-vdW-DF2": 0.81, "ωB97M-V": 0.78}, "agreement": "The slab's 5 methods with dispersion span 0.09 eV, or 12% of r²SCAN+rVV10's value."}, {"quantity": "energy of the highest saddle, from the reactants apart", "eV": {"r²SCAN+rVV10": -0.25, "HSE06-D3(BJ)": -0.19, "optB88-vdW": -0.26, "rev-vdW-DF2": -0.13, "ωB97M-V": -0.16}, "agreement": "The slab's 5 methods with dispersion agree on the sign, and span 0.13 eV, or 52% of r²SCAN+rVV10's value."}, {"quantity": "reaction energy with all the products on the surface, from the reactants apart", "eV": {"r²SCAN+rVV10": -1.01, "HSE06-D3(BJ)": -0.92, "optB88-vdW": -1.02, "rev-vdW-DF2": -0.86, "ωB97M-V": -1.02}, "agreement": "The slab's 5 methods with dispersion agree on the sign, and span 0.16 eV, or 16% of r²SCAN+rVV10's value."}, {"quantity": "reaction energy with the by-product in the gas, from the reactants apart", "eV": {"r²SCAN+rVV10": -0.68, "HSE06-D3(BJ)": -0.63, "optB88-vdW": -0.68, "rev-vdW-DF2": -0.58, "ωB97M-V": -0.69}, "agreement": "The slab's 5 methods with dispersion agree on the sign, and span 0.11 eV, or 16% of r²SCAN+rVV10's value."}, {"quantity": "desorption energy of the by-product, which includes the surface's relaxation afterwards, with no barrier searched for", "eV": {"r²SCAN+rVV10": 0.33, "HSE06-D3(BJ)": 0.29, "optB88-vdW": 0.34, "rev-vdW-DF2": 0.28, "ωB97M-V": 0.34}, "agreement": "The slab's 5 methods with dispersion agree on the sign, and span 0.06 eV, or 18% of r²SCAN+rVV10's value."}], "notes": ["Where two minima follow each other on the path, the saddle between them wasn't located. They can differ in conformation or in bonding."], "states": [{"state": "the path's start", "is": "a minimum", "energy_eV": -0.74, "lengths_Å": {"H113–N100": 1.67, "Si64–O108": 3.64, "O109–H113": 1.02, "Si64–N100": 1.76}, "bonded_neighbours_Å": {"Si64": "N65 1.68, N43 1.70, N55 1.71, N100 1.76", "N100": "H102 1.01, H101 1.02, Si64 1.76", "O108": "C107 1.22", "O109": "H113 1.02, C107 1.32", "H113": "O109 1.02"}, "bader_charges_e": {"Si64": 3.23, "N100": -1.52, "O108": -1.26, "O109": -1.23, "H113": 0.62, "sum over the atoms from the gas": -0.08}, "gap_eV": {"r²SCAN+rVV10": 3.91, "HSE06-D3(BJ)": 4.63}, "dipole_e_Å": 0.31}, {"state": "saddle 1", "is": "a saddle", "energy_eV": -0.25, "lengths_Å": {"H113–N100": 1.07, "Si64–O108": 2.17, "O109–H113": 1.55, "Si64–N100": 1.87}, "angles_deg": {"O109–H113–N100": 164, "Si64–N100–H113": 108, "N100–Si64–O108": 80}, "imaginary_wavenumber_per_cm": 39, "bonded_neighbours_Å": {"Si64": "N65 1.69, N55 1.72, N43 1.77, N100 1.87, O108 2.17", "N100": "H102 1.02, H101 1.03, H113 1.07, Si64 1.87", "O108": "C107 1.28, Si64 2.17", "O109": "C107 1.25", "H113": "N100 1.07"}, "bader_charges_e": {"Si64": 3.21, "N100": -1.43, "O108": -1.33, "O109": -1.26, "H113": 0.54}, "gap_eV": {"r²SCAN+rVV10": 3.93, "HSE06-D3(BJ)": 4.65}, "dipole_e_Å": 0.25}, {"state": "intermediate 1", "is": "a minimum", "energy_eV": -0.25, "lengths_Å": {"H113–N100": 1.06, "Si64–O108": 2.04, "O109–H113": 1.6, "Si64–N100": 1.88}}, {"state": "intermediate 2", "is": "a minimum", "energy_eV": -0.31, "lengths_Å": {"H113–N100": 1.02, "Si64–O108": 1.77, "O109–H113": 1.96, "Si64–N100": 2.11}}, {"state": "saddle 2", "is": "a saddle", "energy_eV": -0.27, "lengths_Å": {"H113–N100": 1.02, "Si64–O108": 1.72, "O109–H113": 2.24, "Si64–N100": 2.6}, "angles_deg": {"O109–H113–N100": 131, "Si64–N100–H113": 101, "N100–Si64–O108": 72}, "imaginary_wavenumber_per_cm": 83, "bonded_neighbours_Å": {"Si64": "N65 1.68, N43 1.72, N55 1.72, O108 1.72", "N100": "H101 1.01, H102 1.02, H113 1.02", "O108": "C107 1.34, Si64 1.72", "O109": "C107 1.21", "H113": "N100 1.02"}, "bader_charges_e": {"Si64": 3.24, "N100": -1.1, "O108": -1.43, "O109": -1.24, "H113": 0.38}, "gap_eV": {"r²SCAN+rVV10": 3.82, "HSE06-D3(BJ)": 4.48}, "dipole_e_Å": 0.37}, {"state": "the path's end", "is": "a minimum", "energy_eV": -1.01, "lengths_Å": {"H113–N100": 1.01, "Si64–O108": 1.68, "O109–H113": 2.62, "Si64–N100": 4.39}, "bonded_neighbours_Å": {"Si64": "N65 1.68, N43 1.68, N55 1.70, O108 1.68", "N100": "H113 1.01, H101 1.02, H102 1.02", "O108": "C107 1.35, Si64 1.68", "O109": "C107 1.21", "H113": "N100 1.01"}, "bader_charges_e": {"Si64": 3.26, "N100": -1.11, "O108": -1.44, "O109": -1.25, "H113": 0.34}, "gap_eV": {"r²SCAN+rVV10": 3.97, "HSE06-D3(BJ)": 4.68}, "dipole_e_Å": 0.32}, {"state": "the surface after the step", "is": "a minimum", "lengths_Å": {"Si64–O108": 1.69}, "bonded_neighbours_Å": {"Si64": "N65 1.67, N43 1.69, N55 1.70, O108 1.69", "O108": "C107 1.34, Si64 1.69", "O109": "C107 1.21"}, "bader_charges_e": {"Si64": 3.26, "O108": -1.43, "O109": -1.25}, "gap_eV": {"r²SCAN+rVV10": 3.84, "HSE06-D3(BJ)": 4.65}, "band_edges_from_the_vacuum_eV": {"r²SCAN+rVV10": {"highest_filled": -4.72, "lowest_empty": -0.88}, "HSE06-D3(BJ)": {"highest_filled": -5.35, "lowest_empty": -0.71}}, "dipole_e_Å": 0.35}, {"state": "the leaving gas", "is": "a molecule of NH₃", "lengths_Å": {"H113–N100": 1.01}, "bonded_neighbours_Å": {"N100": "H102 1.01, H113 1.01, H101 1.01", "H113": "N100 1.01"}, "bader_charges_e": {"N100": -1.05, "H113": 0.35}, "homo_lumo_gap_eV": {"r²SCAN+rVV10": 6.23, "HSE06-D3(BJ)": 6.76}}], "positions_Å": {"saddle 1": "N43 6.99 7.63 11.16; N55 8.93 8.83 12.34; Si64 7.96 7.43 12.62; N65 8.61 5.89 12.38; N100 6.57 7.07 13.82; H101 5.91 6.45 13.33; H102 6.04 7.88 14.13; C106 10.08 6.77 16.51; C107 8.94 6.74 15.52; O108 9.05 7.50 14.49; O109 7.97 5.98 15.73; H110 9.76 6.36 17.47; H111 10.46 7.78 16.63; H112 10.89 6.15 16.12; H113 7.00 6.55 14.66", "the surface after the step": "N43 6.98 7.61 11.12; N55 8.98 8.84 12.33; Si64 7.96 7.49 12.50; N65 8.76 6.03 12.52; C106 5.54 7.44 15.67; C107 6.29 6.83 14.54; O108 7.14 7.70 13.96; O109 6.16 5.69 14.15; H110 4.84 6.72 16.09; H111 5.01 8.32 15.30; H112 6.24 7.78 16.44"}, "notes_on_the_results": {"doubts": ["Its top has no imaginary vibration among the atoms that were moved, so it's very flat, or needs more of the face to move."]}}, {"sort": "scission of its O–H bond", "equation": "AcOH → OAc* + H*, by O–H scission, opening one of the face's Si–N bonds", "reacting_bonds": {"where_the_path's_search_began": "with the molecule's H brought to an NH bonded to two Si, and its O to a Si atom bonded to four N and one Si, across the bond between those", "bonds_to_form": ["H113–N72", "O108–Si59"], "bonds_to_break": ["O109–H113", "N72–Si59"]}, "outcome": "Two saddles were found on the path.", "values": [{"quantity": "barrier, from the bound molecule to the highest saddle", "eV": {"r²SCAN+rVV10": 0.47, "HSE06-D3(BJ)": 0.55, "optB88-vdW": 0.49, "rev-vdW-DF2": 0.47, "ωB97M-V": 0.42}, "agreement": "The slab's 5 methods with dispersion span 0.13 eV, or 28% of r²SCAN+rVV10's value."}, {"quantity": "energy of the highest saddle, from the reactants apart", "eV": {"r²SCAN+rVV10": -0.55, "HSE06-D3(BJ)": -0.5, "optB88-vdW": -0.56, "rev-vdW-DF2": -0.46, "ωB97M-V": -0.52}, "agreement": "The slab's 5 methods with dispersion agree on the sign, and span 0.10 eV, or 18% of r²SCAN+rVV10's value."}, {"quantity": "reaction energy with all the products on the surface, from the reactants apart", "eV": {"r²SCAN+rVV10": -1.29, "HSE06-D3(BJ)": -1.16, "optB88-vdW": -1.29, "rev-vdW-DF2": -1.13, "ωB97M-V": -1.25}, "agreement": "The slab's 5 methods with dispersion agree on the sign, and span 0.16 eV, or 12% of r²SCAN+rVV10's value."}], "notes": ["Where two minima follow each other on the path, the saddle between them wasn't located. They can differ in conformation or in bonding."], "states": [{"state": "saddle 2", "is": "a saddle", "energy_eV": -0.55, "lengths_Å": {"H113–N72": 1.03, "O108–Si59": 2.46, "O109–H113": 1.9, "N72–Si59": 1.89}, "angles_deg": {"O109–H113–N72": 138, "Si59–N72–H113": 105, "N72–Si59–O108": 71}, "imaginary_wavenumber_per_cm": 105, "bonded_neighbours_Å": {"Si59": "N55 1.71, N49 1.72, N50 1.76, N72 1.89, Si69 2.55", "N72": "H90 1.01, H113 1.03, Si69 1.81, Si59 1.89", "O108": "C107 1.28", "O109": "C107 1.26", "H113": "N72 1.03"}, "bader_charges_e": {"Si59": 3.17, "N72": -1.7, "O108": -1.29, "O109": -1.29, "H113": 0.47, "sum over the atoms from the gas": -0.38}, "gap_eV": {"r²SCAN+rVV10": 4.05, "HSE06-D3(BJ)": 4.74}, "dipole_e_Å": 0.24}, {"state": "the path's end", "is": "a minimum", "energy_eV": -1.29, "lengths_Å": {"H113–N72": 1.01, "O108–Si59": 1.72, "O109–H113": 3.07, "N72–Si59": 3.31}, "bonded_neighbours_Å": {"Si59": "N55 1.69, N50 1.69, N49 1.71, O108 1.72", "N72": "H113 1.01, H90 1.01, Si69 1.70", "O108": "C107 1.33, Si59 1.72", "O109": "C107 1.22", "H113": "N72 1.01"}, "bader_charges_e": {"Si59": 3.23, "N72": -1.56, "O108": -1.42, "O109": -1.26, "H113": 0.38, "sum over the atoms from the gas": -0.51}, "gap_eV": {"r²SCAN+rVV10": 3.96, "HSE06-D3(BJ)": 4.61}, "dipole_e_Å": 0.38}]}], "rates": {"about": "Rates are by transition-state theory, from each named method's energies on r²SCAN+rVV10's structures, with a value for each temperature. The spread is the range of the methods' logarithms. rev-vdW-DF2 and optB88-vdW are close kin, so their agreement shows little. Gases are ideal, with their translation, rigid rotation, symmetry number and spin. Calculated vibrations are r²SCAN+rVV10's harmonic ones, of the whole molecule and of the surface's light atoms that it engages. A small imaginary one counts as real, and any under 50 cm⁻¹ is raised to that. Estimated vibrations come from a rule of ours, which turns a gas's rigid motions into soft vibrations and is fitted to calculated ones, so their prefactors are only typical ones. On 919 calculated states, most of them outside that fit, it misses the free energy's thermal part by 12% on average (about 13-fold in a rate at 280 °C), and by far more with bulky ligands, so it's shifted to match a like calculated state where there is one. Every site is taken to cover 0.2 nm², to match the calculated one, to ignore its neighbours and to trap each molecule that strikes it while it's empty. Desorption follows from that by detailed balance. “At once” marks a constant over kT/h, about 10¹³ s⁻¹, where this theory fails and no spread is given. A reaction's rate is how fast an unreacted site is converted for good, if that were its only reaction. A product can fall back until its by-product leaves, or until a further step uses it up, which is assumed to take a second. Only the time that a site spends unreacted is counted, so a rate can exceed that step's. The rate includes the wait for a molecule, so it can't exceed the collisions, and methods that all reach that limit may still differ on the barrier. Tunnelling, other conformers and a weakly bound molecule's free gliding are left out, so the spread isn't the whole error. These are single steps on an ideal face, and not rates of growth.", "celsius": [150, 250, 350, 450], "gas_pressure_Pa": 10, "log10_collisions_with_a_site_per_second": [4.5, 4.5, 4.4, 4.4], "the_whole_molecule": {"vibrations": "calculated", "entropy_of_adsorption_J_per_mol_K_at_250_C_and_1_bar": -190, "desorption": {"log10_prefactor_per_second_at_250_C": 18.2, "arrhenius_activation_energy_eV_at_250_C": {"r²SCAN+rVV10": 0.95, "rev-vdW-DF2": 0.86, "optB88-vdW": 0.97, "HSE06-D3(BJ)": 0.98, "ωB97M-V": 0.87}, "log10_rate_constant_per_second": {"r²SCAN+rVV10": [6.9, 9.0, 10.5, 11.5], "rev-vdW-DF2": [7.9, 9.9, 11.2, 12.2], "optB88-vdW": [6.6, 8.9, 10.3, 11.4], "HSE06-D3(BJ)": [6.5, 8.8, 10.3, 11.3], "ωB97M-V": [7.8, 9.8, 11.1, 12.1], "spread": [1.4, 1.1, 0.9, 0.9]}}, "log10_share_of_sites_taken_if_it_did_not_react": {"r²SCAN+rVV10": [-2.3, -4.6, -6.1, -7.1], "rev-vdW-DF2": [-3.4, -5.4, -6.8, -7.8], "optB88-vdW": [-2.1, -4.4, -5.9, -7.0], "HSE06-D3(BJ)": [-2.0, -4.3, -5.8, -6.9], "ωB97M-V": [-3.3, -5.3, -6.7, -7.7], "spread": [1.4, 1.1, 1.0, 0.9]}}, "reactions": [{"equation": "NH₂* + AcOH → OAc* + NH₃", "vibrations": "calculated and estimated", "over_its_transition_state_from_the_bound_molecule": {"log10_prefactor_per_second_at_250_C": 13.3, "arrhenius_activation_energy_eV_at_250_C": {"r²SCAN+rVV10": 0.8, "rev-vdW-DF2": 0.84, "optB88-vdW": 0.82, "HSE06-D3(BJ)": 0.89, "ωB97M-V": 0.81}, "log10_rate_constant_per_second": {"r²SCAN+rVV10": [3.7, 5.6, 6.8, 7.7], "rev-vdW-DF2": [3.3, 5.2, 6.5, 7.4], "optB88-vdW": [3.6, 5.4, 6.7, 7.6], "HSE06-D3(BJ)": [2.7, 4.7, 6.1, 7.1], "ωB97M-V": [3.6, 5.4, 6.7, 7.6], "spread": [1.0, 0.9, 0.7, 0.6]}}, "log10_reverse_rate_constant_per_second": {"r²SCAN+rVV10": [2.9, 4.6, 5.7, 6.5], "rev-vdW-DF2": [3.1, 4.8, 5.9, 6.7], "optB88-vdW": [2.8, 4.5, 5.6, 6.5], "HSE06-D3(BJ)": [3.1, 4.8, 5.9, 6.7], "ωB97M-V": [1.6, 3.5, 4.8, 5.8], "spread": [1.5, 1.3, 1.1, 0.9]}, "desorption_of_its_by_product": {"log10_rate_constant_per_second": {"r²SCAN+rVV10": [12.8, "at once", "at once", "at once"], "rev-vdW-DF2": ["at once", "at once", "at once", "at once"], "optB88-vdW": [12.6, "at once", "at once", "at once"], "HSE06-D3(BJ)": ["at once", "at once", "at once", "at once"], "ωB97M-V": [12.7, "at once", "at once", "at once"]}}, "log10_chance_that_a_colliding_molecule_reacts_before_it_leaves": {"r²SCAN+rVV10": [-3.1, -3.5, -3.7, -3.8], "rev-vdW-DF2": [-4.6, -4.7, -4.7, -4.7], "optB88-vdW": [-3.1, -3.4, -3.7, -3.8], "HSE06-D3(BJ)": [-3.9, -4.1, -4.2, -4.3], "ωB97M-V": [-4.2, -4.4, -4.4, -4.5], "spread": [1.5, 1.3, 1.0, 0.9]}, "log10_rate_per_site_per_second_if_it_were_the_only_reaction": {"r²SCAN+rVV10": [1.4, 1.0, 0.7, 0.6], "rev-vdW-DF2": [-0.1, -0.2, -0.3, -0.3], "optB88-vdW": [1.4, 1.0, 0.8, 0.6], "HSE06-D3(BJ)": [0.6, 0.4, 0.2, 0.1], "ωB97M-V": [0.3, 0.1, 0.0, -0.1], "spread": [1.5, 1.2, 1.1, 0.9]}}, {"equation": "AcOH → OAc* + H*, by O–H scission, opening one of the face's Si–N bonds", "note": "By r²SCAN+rVV10 at 150 °C its product mostly falls back, so its rate rests on the assumed further step, and would be higher if that is quicker.", "vibrations": "calculated and estimated", "over_its_transition_state_from_the_bound_molecule": {"log10_prefactor_per_second_at_250_C": 13.3, "log10_rate_constant_per_second": {"r²SCAN+rVV10": [7.3, 8.4, 9.2, 9.8], "rev-vdW-DF2": [7.2, 8.4, 9.2, 9.7], "optB88-vdW": [7.1, 8.3, 9.1, 9.7], "HSE06-D3(BJ)": [6.3, 7.6, 8.5, 9.2], "ωB97M-V": [7.9, 8.9, 9.6, 10.1], "spread": [1.6, 1.3, 1.1, 0.9]}}, "log10_rate_per_site_per_second_if_it_were_the_only_reaction": {"r²SCAN+rVV10": [1.0, -1.9, -3.8, -5.2], "rev-vdW-DF2": [-0.9, -3.4, -5.1, -6.3], "optB88-vdW": [1.0, -1.8, -3.8, -5.2], "HSE06-D3(BJ)": [-0.4, -3.0, -4.8, -6.0], "ωB97M-V": [0.6, -2.2, -4.0, -5.4], "spread": [1.9, 1.6, 1.3, 1.1]}}]}, "run_times": ["placing of the adsorbate's starts, by geometry alone: 3 s on 4 vCPUs (AMD EPYC).", "relaxations with a learned potential, and not DFT, 2 runs (113 atoms): 2 to 43 s each on one shared H100.", "anneals by molecular dynamics, and relaxations with a learned potential, and not DFT, 3 runs (109 to 113 atoms): 35 to 66 s each on one shared H100.", "search for poses with the learned potential PET-MAD-S 1.6.0 and D3 (113 atoms): 1,190 s on 16 vCPUs (Intel Xeon).", "r²SCAN+rVV10 relaxation, with the learned potential PET-MAD choosing the steps, 15 runs (105 to 113 atoms): 30 to 93 s each on 16 vCPUs (AMD EPYC).", "r²SCAN+rVV10 single point, with a search for lower electronic states, 22 runs (105 to 113 atoms): 33 to 60 s each on 16 vCPUs (AMD EPYC).", "r²SCAN+rVV10 relaxation of a molecule in the DFT code, with the learned potential PET-MAD choosing the steps, 2 runs (4 to 8 atoms): 19 to 23 s each on 8 vCPUs (AMD EPYC).", "r²SCAN+rVV10 single point of a molecule in the DFT code, with a search for lower electronic states, 2 runs (4 to 8 atoms): 22 to 25 s each on 8 vCPUs (AMD EPYC).", "search for the step's paths with the learned potential PET-MAD and D3(BJ), 2 runs (113 atoms): 4,470 to 5,239 s each on 16 vCPUs (AMD EPYC).", "first guesses at the step's saddles with the learned potential PET-MAD and D3(BJ), 2 runs (113 atoms): 490 to 530 s each on 16 vCPUs (AMD EPYC).", "searches for saddles and their ends with a learned potential, and not DFT, 6 runs (113 atoms): 26 to 329 s each on one shared H100.", "turning groups about their bonds, with no energies, 2 runs: 2 s each on 4 vCPUs (AMD EPYC).", "checks of the proposed structures with the learned potential PET-MAD and D3(BJ), 2 runs (113 atoms): 144 to 205 s each on 8 vCPUs (AMD EPYC, Intel Xeon).", "r²SCAN+rVV10 search for saddles and their ends in the DFT code, with the learned potential PET-MAD choosing the steps, 3 runs (113 atoms): 507 to 1,400 s each on 16 vCPUs (AMD EPYC, Intel Xeon).", "rev-vdW-DF2 single point of a molecule in the DFT code, with a search for lower electronic states, 2 runs (4 to 8 atoms): 13 to 15 s each on 8 vCPUs (AMD EPYC).", "optB88-vdW single point of a molecule in the DFT code, with a search for lower electronic states, 2 runs (4 to 8 atoms): 12 to 13 s each on 8 vCPUs (AMD EPYC).", "HSE06-D3(BJ) single point of a molecule in the DFT code, with a search for lower electronic states, 2 runs (4 to 8 atoms): 14 to 18 s each on 8 vCPUs (AMD EPYC).", "ωB97M-V single point of a molecule in the DFT code, with a search for lower electronic states, 2 runs (4 to 8 atoms): 42 to 63 s each on 8 vCPUs (AMD EPYC).", "rev-vdW-DF2 single point, with a search for lower electronic states, 2 runs (105 to 113 atoms): 23 to 32 s each on 16 vCPUs (AMD EPYC).", "optB88-vdW single point, with a search for lower electronic states, 2 runs (105 to 113 atoms): 31 s each on 16 vCPUs (AMD EPYC).", "HSE06-D3(BJ) single point, with a search for lower electronic states, 2 runs (105 to 113 atoms): 14 to 20 s each on one H200.", "ωB97M-V single point, with a search for lower electronic states, 2 runs (105 to 113 atoms): 26 s each on one H200.", "rev-vdW-DF2 single points on 4 structures in the DFT code, with a search for lower electronic states (113 atoms): 147 s on 16 vCPUs (AMD EPYC).", "optB88-vdW single points on 4 structures in the DFT code, with a search for lower electronic states (113 atoms): 135 s on 16 vCPUs (AMD EPYC).", "HSE06-D3(BJ) single points on 4 structures in the DFT code, with a search for lower electronic states (113 atoms): 68 s on one H100.", "ωB97M-V single points on 4 structures in the DFT code, with a search for lower electronic states (113 atoms): 101 s on one H200.", "rev-vdW-DF2 single points on 5 structures in the DFT code, with a search for lower electronic states (113 atoms): 138 s on 16 vCPUs (AMD EPYC).", "optB88-vdW single points on 5 structures in the DFT code, with a search for lower electronic states (113 atoms): 157 s on 16 vCPUs (AMD EPYC).", "HSE06-D3(BJ) single points on 5 structures in the DFT code, with a search for lower electronic states (113 atoms): 58 s on one H200.", "ωB97M-V single points on 5 structures in the DFT code, with a search for lower electronic states (113 atoms): 136 s on one H200.", "r²SCAN+rVV10 force constants by finite differences in the DFT code, 11 runs (105 to 113 atoms): 107 to 699 s each on 16 vCPUs (AMD EPYC).", "r²SCAN+rVV10 force constants by finite differences in the DFT code, 2 runs (4 to 8 atoms): 79 to 162 s each on 8 vCPUs (AMD EPYC)."]}